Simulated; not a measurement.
{"formula": "Zr2Cu4GaAl", "space_group": "P-3m1", "property": "Bader charges", "method": {"name": "r²SCAN, with Bader's analysis of the density", "program": "our DFT code", "known_error": "In our tests on over 100 crystals, our DFT code's and VASP's mean charges of an element differed by 0.01 e in the median, and by about 0.3 e at most, in perchlorates, where our DFT code's match a calculation with all the electrons."}, "notes": ["Sites are numbered by element in the order of the structure's list, and are given only where an element's atoms differ by 0.05 e or more.", "A Bader charge is not an oxidation state: in a salt it's usually smaller, and in an alloy it also counts how the atoms share the space.", "Our own script averages the atoms' charges, and gives any maximum of the density on a bond between two like atoms of a non-metal or metalloid to those atoms.", "Electrons between the atoms, as in an electride, count as an atom's unless the density has a maximum there."], "values": {"mean_charges_e": {"Zr": 1.57, "Cu": -1.04, "Ga": -0.22, "Al": 1.22}, "charges_of_unlike_sites_e": {"Cu1": -1.38, "Cu2": -0.69}, "mean_basin_volumes_Å3": {"Zr": 14.3, "Cu": 16.5, "Ga": 16.6, "Al": 10.4}}, "structure": {"cell": {"a": 4.187, "c": 8.002}, "sites": [["Zr", "2d", "1/3", "2/3", 0.2483], ["Cu", "2d", "1/3", "2/3", 0.587], ["Cu", "2d", "1/3", "2/3", 0.9082], ["Ga", "1a", 0, 0, 0], ["Al", "1b", 0, 0, 0.5]], "relaxed_in": "r²SCAN", "starting_structure": "a calculated one from the Open Quantum Materials Database"}, "ground_state": {"method": "r²SCAN", "program": "our DFT code", "energy_above_hull_meV_per_atom": 28, "magnetic_order": "none"}, "run_times": {"this_property": ["Our DFT code, r²SCAN single point with Bader charges (8 atoms, 882 k-points): 41 s on 4 vCPUs (AMD EPYC)."]}}